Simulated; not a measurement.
{"formula": "CuCd2(PO4)2", "space_group": "P-1", "property": "orbital make-up of the electronic states", "method": {"name": "r²SCAN+U (U = 3 eV on Cu), with Löwdin's projections of the states", "program": "our DFT code", "known_error": "In our tests on eleven compounds of Cr to Ni, VASP's U, which acts on other orbitals than our DFT code's, gave the d states 1 to 9 points more of the valence edge, in one made the lowest empty state another band's, and moved the d states' centre up by up to 0.4 eV and the anion's p down by up to 0.6 in the five where those were compared, while another choice of orbitals often changes a share by 10 to 60% of itself."}, "notes": ["Our DFT code projects the states on free atoms' orbitals, made orthogonal by Löwdin's method, and our own script averages over energy, so counts and shares are approximate.", "A shell's centre is the mean energy of the middle 80% of its filled states, over all its element's atoms, and its marks are the means around their 10% and 90% points. Its count includes its share of the bonds, so a formally empty shell has one too.", "What a shell has below the lowest energy that is counted, as in the 2s bands of N, O and F, is left out, so its count can be short.", "In our tests against measurement (in arXiv:1505.05245 and arXiv:2007.11150), r²SCAN put the d states of Zn and Cd 1.6 to 3.2 eV too high.", "Energies are from the valence-band top, and states are counted down to −12 eV, or −17 for Cd 4d. A shell may have gaps between its marks, so its centre is a mean and needn't be a level. Weight in a distant band can pull a mark far out, and the centre too.", "The U lowers the filled states of the shell that it acts on and raises the empty ones, so these figures depend on its size.", "The shares of the highest filled and the lowest empty state are means over any states that are degenerate with them. Those within 0.3 eV can differ, since a flatter band nearby can outweigh that state.", "The rest of the states lies in shells that aren't named, such as most elements' outer s, or in no orbital, as between the atoms. Most metals' empty p shells aren't projected on, so their neighbours' counts and shares take in part of that weight.", "The remaining notes are on the crystal's structure and ground state.", "In our tests on ten oxides and oxychlorides of divalent Cu, the gap in r²SCAN with a U missed measured ones by 0.4 eV on average, and was from 1.0 too narrow to 0.4 too wide.", "r²SCAN+U can choose the wrong magnetic order, or give one to a crystal that really has none."], "caution": "The crystal's structure or ground state is in some doubt; see the notes after the results.", "structure": {"cell": {"a": 4.787, "b": 5.613, "c": 6.75, "alpha": 74.46, "beta": 86.45, "gamma": 70.13}, "sites": [["Cu", "1a", 0, 0, 0], ["Cd", "2i", 0.2958, 0.2812, 0.3103], ["P", "2i", 0.3726, 0.3175, 0.7873], ["O", "2i", 0.2043, 0.6033, 0.6769], ["O", "2i", 0.2304, 0.2242, 0.9934], ["O", "2i", 0.309, 0.694, 0.1632], ["O", "2i", 0.3788, 0.1332, 0.6526]], "relaxed_in": "r²SCAN+U (U = 3 eV on Cu)", "starting_structure": "a measured one from the Crystallography Open Database"}, "values": {"filled_shells": {"Cu 3d": {"electrons_per_atom": 9.2, "centre_eV": -3.4, "lower_mark_eV": -5.7, "upper_mark_eV": -1.7}, "Cd 4d": {"electrons_per_atom": 9.9, "centre_eV": -6.34, "lower_mark_eV": -7.1, "upper_mark_eV": -4.3}, "P 3p": {"electrons_per_atom": 1.0, "centre_eV": -5.25, "lower_mark_eV": -7.1, "upper_mark_eV": -2.7}, "O 2p": {"electrons_per_atom": 5.1, "centre_eV": -3.13, "lower_mark_eV": -6.9, "upper_mark_eV": -0.7}}, "shares_within_0.3_eV_of_the_valence_band_top_percent": {"O 2p": 81, "Cu 3d": 13, "Cd 4d": 3, "the rest": 3}, "shares_within_0.3_eV_of_the_conduction_band_bottom_percent": {"Cu 3d": 67, "O 2p": 25, "P 3p": 1, "the rest": 7}, "shares_of_the_highest_filled_state_percent": {"O 2p": 82, "Cu 3d": 12, "Cd 4d": 4, "the rest": 2}, "shares_of_the_lowest_empty_state_percent": {"Cu 3d": 67, "O 2p": 25, "P 3p": 1, "the rest": 7}}, "ground_state": {"method": "r²SCAN+U", "program": "our DFT code", "energy_above_hull_meV_per_atom": 0, "magnetic_order": "antiferromagnetic", "kind_of_order_is_decided_in_this_method": false}, "notes_on_the_results": {"notes": ["The remaining notes are on the crystal's structure and ground state.", "The magnetic order is undecided, since the lowest states are too close to rank with confidence.", "The gap depends on the order: in r²SCAN+U and on the same k-points, another state, with a net moment of 1.0 μB per formula unit, has a gap that is 0.09 eV narrower.", "The electrons with a U may settle in several states, and this is the lowest that a search found in this cell."]}, "run_times": {"this_property": ["Our DFT code, r²SCAN+U single point with density of states (26 atoms, 72 k-points, 624-point k-mesh for the density of states, spin-polarised): 1.9 min on 16 vCPUs (AMD EPYC)."]}}